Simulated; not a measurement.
{"formula": "SrCrO3", "space_group": "I4/mcm", "property": "altermagnetism and spin splitting", "method": {"name": "r²SCAN+U (U = 1 eV on Cr)", "program": "dft", "known_error": "Its classing of a given order agreed with a second analysis for all 137 antiferromagnets in our tests, so it is as sure as the calculated order and structure."}, "notes": ["The remaining notes are on the crystal's structure and ground state.", "r²SCAN+U can choose the wrong magnetic order, or give one to a crystal that really has none.", "With a U, an order of the d orbitals can distort a crystal far more than it really does."], "values": {"is_altermagnet": false, "largest_spin_moment_within_a_sphere_μB": 1.62, "best_other_order_less_best_altermagnet_meV_per_magnetic_atom": null}, "measured": ["Measured on SrCrO3 (tetragonal perovskite, P4/mmm): ordered moment 0.8 μB (for Cr, minority tetragonal phase)."], "structure": {"cell": {"a": 5.451, "c": 7.497}, "sites": [["Sr", "4a", 0, 0, 0.25], ["Cr", "4d", 0, 0.5, 0], ["O", "4b", 0, 0.5, 0.25], ["O", "8h", 0.2452, 0.7452, 0]], "relaxed_in": "r²SCAN+U (U = 1 eV on Cr)", "starting_structure": "a calculated one from the Open Quantum Materials Database"}, "ground_state": {"method": "r²SCAN+U", "program": "dft", "energy_above_hull_meV_per_atom": 32, "magnetic_order": "antiferromagnetic"}, "notes_on_the_results": {"notes": ["In the calculated order, spins are parallel out to 3.75 Å, and opposed in all of the Cr–Cr pairs at 3.85 Å and in all at 5.38 Å. The real crystal's pattern can be another.", "It isn't an altermagnet, since a translation takes one spin's atoms to the other's, which makes the two spins' bands the same at every k-point.", "The remaining notes are on the crystal's structure and ground state.", "The crystal's structure is within 0.1 Å of space group P4/mmm.", "The starting structure has space group Imma with 10 atoms in the primitive cell.", "In our tests on oxides of tetravalent or pentavalent Cr, so narrow a gap in r²SCAN with a U was typically a quarter of HSE06's. So it may be several times too narrow, though the only one that we could set against measurement was too wide.", "The search for the ground state also went on from the structure and moments of another calculation of this crystal, which had ended lower than its usual starts, and whose times aren't counted here. That calculation began from its own structure, in space group I4/mcm, which may have been a measured one."]}}